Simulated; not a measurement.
{"formula": "C10H8N6O4Tl2", "space_group": "P2_1/c", "property": "refractive index and optical absorption", "method": {"name": "r²SCAN+rVV10 by independent particles, moved to HSE06's gap, without excitons, local fields, phonons or spin–orbit coupling", "program": "dft", "known_error": "In our tests on 54 crystals with direct gaps over 1.2 eV, it missed the refractive index measured below the gap by 3% on average, while Abbe numbers were about a quarter too high, and absorption near the edge was often only half the measured."}, "notes": ["Local fields, which are strong in a molecule or a molecular ion, would lower the index most along its bonds, and can halve the birefringence, though they hardly changed a carbonate's. If p, d or f levels of Tl form a band edge, spin–orbit coupling mixes them, which can brighten a weak or forbidden transition, though not one that parity forbids.", "The onsets share the error of HSE06's gap. In our tests on 150 semiconductors to which it gave 1 to 4 eV, HSE06 missed the measured gap by 0.3 eV on average, and was up to about 1 eV too narrow in ionic ones.", "Coordinates of k are in the reciprocal axes of the conventional cell.", "The remaining notes are on the crystal's structure and ground state.", "The gap in r²SCAN+rVV10 is typically 20 to 30% too narrow, by our tests."], "structure": {"cell": {"a": 4.263, "b": 13.618, "c": 11.711, "beta": 102.07}, "sites": [["Tl", "4e", 0.2305, 0.1406, 0.4631], ["C", "4e", 0.0629, 0.7108, 0.7811], ["C", "4e", 0.2259, 0.6283, 0.7459], ["C", "4e", 0.3385, 0.6446, 0.6362], ["C", "4e", 0.4272, 0.0984, 0.0275], ["C", "4e", 0.4294, 0.5252, 0.378], ["O", "4e", 0.136, 0.5468, 0.901], ["O", "4e", 0.2854, 0.7282, 0.5924], ["N", "4e", 0.0795, 0.2245, 0.19], ["N", "4e", 0.2519, 0.5464, 0.8074], ["N", "4e", 0.4837, 0.5749, 0.5833], ["H", "4e", 0.1657, 0.098, 0.0149], ["H", "4e", 0.1673, 0.5314, 0.3594], ["H", "4e", 0.4869, 0.0414, 0.2014], ["H", "4e", 0.4857, 0.6712, 0.4451]], "relaxed_in": "r²SCAN+rVV10", "starting_structure": "a measured one from the Crystallography Open Database"}, "values": {"refractive_index_at_long_wavelengths": 1.87, "electronic_permittivity": 3.49, "refractive_index_at_589_nm": 1.93, "refractive_index_at_589_nm_by_polarisation": {"at 33° from a": 1.71, "at 21° from c": 2.01, "along b": 2.04}, "birefringence_at_long_wavelengths": 0.294, "birefringence_at_589_nm": 0.334, "abbe_number": 18, "onset_of_direct_absorption_at_1_per_μm_eV": 3.37, "onset_above_band_gap_eV": 0.09, "onset_of_direct_absorption_at_10_per_μm_eV": 4.24, "direct_absorption_at_589_nm_per_μm": 0, "efficiency_of_an_ideal_solar_cell_0.5_μm_thick_by_direct_absorption_percent": 1.8}, "ground_state": {"method": "r²SCAN+rVV10", "program": "dft", "energy_above_hull_meV_per_atom": 363, "magnetic_order": "none"}, "notes_on_the_results": {"notes": ["Every transition is moved up by 1.17 eV, which makes the least direct gap 3.34 eV, as in HSE06. The band gap in HSE06 is 3.28 eV, and without phonons nothing is absorbed between the two.", "The transition across r²SCAN+rVV10's least direct gap, at a point near k = (0.03, 0, −0.13), is weak: its Kane energy 2|p|²/m is 0.02 eV, as a mean over polarisations. The first transition at that point whose mean Kane energy is 1 eV or more lies 1.29 eV higher.", "The polarisations' onsets lie close together: their spread, from where one reaches 1 per μm to where all do, is 0.07 eV.", "Up to 10 eV, the mean ε₂, smoothed by 0.1 eV, has 5 peaks, of which the lowest in energy and the most prominent are 0.61 at 3.7 eV, 5.1 at 4.7 eV, 3.0 at 7.4 eV and 3.4 at 9.5 eV."]}, "run_times": {"this_property": ["HSE06 single point with band energies (60 atoms, 24 k-points, bands at 7 k-points): 39 s on 32 vCPUs (AMD EPYC).", "r²SCAN+rVV10 single point with independent-particle optics (60 atoms, 24 k-points, 12-point k-mesh for the optics, 282 bands, k·p interpolation between the k-points): 50 s on 16 vCPUs (AMD EPYC).", "r²SCAN+rVV10 single point with independent-particle optics (60 atoms, 24 k-points, 1 k-point for the optics, 80 empty bands): 48 s on 16 vCPUs (AMD EPYC).", "Together these used 47 vCPU-minutes."]}}